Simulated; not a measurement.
{"formula": "Rb3Y2PaS6", "space_group": "C2/m", "property": "plasma frequency and Fermi velocity", "method": {"name": "r²SCAN+rVV10", "program": "The DFT code and BoltzTraP2 26.3.1", "known_error": "In our tests on 28 metals, its plasma frequencies missed the measured ones by 13% in the median and were mostly too high, most of all in the magnets Fe and FeSn, at 1.7 and 2.6 times the measured."}, "notes": ["BoltzTraP2 interpolated the bands from 706 irreducible k-points. The sums over the Fermi surface are at 300 K, without spin–orbit coupling. The plasma frequency is Drude's, unscreened. All electrons are taken to have one mean free path λ, which isn't calculated. Correlations that make electrons heavier are left out.", "In reality an actinide's 5f bands are much changed by spin–orbit coupling and by correlation, which are left out, so these figures are only a rough guide wherever those bands reach the Fermi level.", "These are the figures of the magnetic order that is given, and can change much with that order.", "The remaining notes are on the crystal's structure and ground state.", "Few compounds of Pa have been made, so a missing competing phase is likelier than usual.", "A partly filled 5f shell has several states in r²SCAN, and a calculation can end in one that is up to 0.1 eV per atom above the lowest, with another gap and another ranking of the magnetic orders.", "r²SCAN puts the filled 5f levels of protactinium too high and the empty ones too low, which can close a gap.", "r²SCAN+rVV10 can give a metal moments that are too large, or that the real one lacks, and can choose the wrong order."], "caution": "The crystal's structure or ground state is in some doubt; see the notes after the results.", "values": {"plasma_frequency_eV": 1.12, "rms_fermi_velocity_1e5_m_per_s": 1.52, "resistivity_times_mean_free_path_1e-16_ohm_m2": 67.4, "lowest_plasma_frequency_eV": 0.6, "highest_plasma_frequency_eV": 1.36, "resistivity_times_mean_free_path_along_best_axis_1e-16_ohm_m2": 47.9, "resistivity_times_mean_free_path_along_worst_axis_1e-16_ohm_m2": 192}, "structure": {"cell": {"a": 7.013, "b": 12.146, "c": 7.979, "beta": 107.04}, "sites": [["Rb", "2a", 0, 0, 0], ["Rb", "4g", 0, 0.3326, 0], ["Y", "4h", 0, 0.1665, 0.5], ["Pa", "2d", 0, 0.5, 0.5], ["S", "4i", 0.2325, 0, 0.6968], ["S", "8j", 0.2321, 0.3334, 0.6964]], "relaxed_in": "r²SCAN+rVV10", "starting_structure": "a calculated one from the Alexandria database"}, "ground_state": {"method": "r²SCAN+rVV10", "program": "dft", "energy_above_hull_meV_per_atom": 35, "magnetic_order": "antiferromagnetic"}, "notes_on_the_results": {"notes": ["The plasma frequency is 1.36 eV along b, 1.25 along a and 0.60 normal to the ab plane, with a root mean square of 1.12. On their own k-mesh, these sums have 0.56 states per eV and atom at the Fermi level.", "The resistivity times λ is 47.9 × 10⁻¹⁶ Ω m² along b, 54.3 along a and 192 normal to the ab plane, with a harmonic mean of 67.4.", "The remaining notes are on the crystal's structure and ground state.", "The ground state's moments on protactinium are the spins alone, without the orbital moments that spin–orbit coupling brings. The real moments on protactinium, and their order, may be quite different, or they may vanish."]}, "run_times": {"this_property": ["r²SCAN+rVV10 single point with band energies, 7 runs (24 atoms, 147 k-points, spin-polarised): from 73 s (bands at 280 k-points) to 4.9 min (bands at 706 k-points) on 16 vCPUs, summing to 24 min.", "BoltzTraP2, band interpolation and Boltzmann transport, 4 runs (24 atoms, 16 bands): from 3 s (44 irreducible k-points) to 5 s (706 irreducible k-points) on 4 vCPUs (Intel Xeon), summing to 14 s.", "Together these used 6.4 vCPU-hours."]}}